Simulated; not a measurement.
{"formula": "PbFeIn2O6", "space_group": "R3", "property": "orbital make-up of the electronic states", "method": {"name": "r²SCAN+U (U = 2.5 eV on Fe), with Löwdin's projections of the states", "program": "our DFT code", "known_error": "In our tests on eleven compounds of Cr to Ni, VASP's U, which acts on other orbitals than our DFT code's, gave the d states 1 to 9 points more of the valence edge, in one made the lowest empty state another band's, and moved the d states' centre up by up to 0.4 eV and the anion's p down by up to 0.6 in the five where those were compared, while another choice of orbitals often changes a share by 10 to 60% of itself."}, "notes": ["Our DFT code projects the states on free atoms' orbitals, made orthogonal by Löwdin's method, and our own script averages over energy, so counts and shares are approximate.", "A shell's centre is the mean energy of the middle 80% of its filled states, over all its element's atoms, and its marks are the means around their 10% and 90% points. Its count includes its share of the bonds, so a formally empty shell has one too.", "What a shell has below the lowest energy that is counted, as in the 2s bands of N, O and F, is left out, so its count can be short.", "Energies are from the Fermi level, and states are counted down to −12 eV, or −17 for Pb 6s and In 5s. A shell may have gaps between its marks, so its centre is a mean and needn't be a level. Weight in a distant band can pull a mark far out, and the centre too.", "The U lowers the filled states of the shell that it acts on and raises the empty ones, so these figures depend on its size.", "Densities of states are of both spins, and are converged to about 5%, except beside narrow peaks and in dips. Those at the Fermi level are averaged over about 0.1 eV, so beside a steep edge they take in its tail.", "The rest of the states lies in shells that aren't named, such as most elements' outer s, or in no orbital, as between the atoms. Most metals' empty p shells aren't projected on, so their neighbours' counts and shares take in part of that weight.", "These states are calculated without spin–orbit coupling, which would split In 5p and Pb 6p.", "The remaining notes are on the crystal's structure and ground state.", "r²SCAN+U can choose the wrong magnetic order, or give one to a crystal that really has none."], "caution": "The crystal's structure or ground state is in some doubt; see the notes after the results.", "values": {"filled_shells": {"Pb 6s": {"electrons_per_atom": 1.4, "centre_eV": -6.78, "lower_mark_eV": -8.4, "upper_mark_eV": -0.1}, "Pb 6p": {"electrons_per_atom": 0.9, "centre_eV": -4.34, "lower_mark_eV": -6.2, "upper_mark_eV": -2.5}, "Fe 3d": {"electrons_per_atom": 5.6, "centre_eV": -6.49, "lower_mark_eV": -7.6, "upper_mark_eV": -2.6}, "In 5s": {"electrons_per_atom": 0.6, "centre_eV": -6.04, "lower_mark_eV": -7.5, "upper_mark_eV": -3.9}, "In 5p": {"electrons_per_atom": 0.7, "centre_eV": -4.42, "lower_mark_eV": -6.9, "upper_mark_eV": -2.6}, "O 2p": {"electrons_per_atom": 5.0, "centre_eV": -3.47, "lower_mark_eV": -6.2, "upper_mark_eV": -1.8}}, "states_at_the_fermi_level_per_eV_per_atom": 0.14, "mean_states_per_eV_per_atom_in_ranges_from_the_fermi_level": {"−1.5 to 0 eV": 0.16, "−0.3 to 0 eV": 0.3, "0 to 0.3 eV": 0.039, "0 to 1.5 eV": 0.067}, "shares_at_the_fermi_level_percent": {"O 2p": 54, "Pb 6s": 27, "Fe 3d": 12, "In 5p": 2, "In 5s": 1, "the rest": 5}, "states_at_the_fermi_level_per_eV_per_atom_of_its_element": {"Pb 6s": 0.38, "Pb 6p": 0.003, "Fe 3d": 0.16, "In 5s": 0.004, "In 5p": 0.013, "O 2p": 0.13}}, "structure": {"cell": {"a": 5.507, "c": 14.641}, "sites": [["Pb", "3a", 0, 0, 0], ["Fe", "3a", 0, 0, 0.4856], ["In", "3a", 0, 0, 0.2726], ["In", "3a", 0, 0, 0.7827], ["O", "9b", 0.0232, 0.2893, 0.3862], ["O", "9b", 0.0242, 0.6833, 0.5446]], "relaxed_in": "r²SCAN+U (U = 2.5 eV on Fe)", "starting_structure": "a calculated one from the Alexandria database"}, "ground_state": {"method": "r²SCAN+U", "program": "our DFT code", "energy_above_hull_meV_per_atom": 104, "magnetic_order": "ferromagnetic"}, "notes_on_the_results": {"notes": ["Within 1.5 eV of the Fermi level the density of states, per eV and atom and averaged over about 0.1 eV, is highest (0.49) at −1.35 eV. It stays above half of that from −1.63 to −1.23 eV, which reaches beyond those 1.5 eV. Unaveraged, it is under 0.002, as in a gap or a very light band, from about +1.04 to +1.64 eV.", "The remaining notes are on the crystal's structure and ground state.", "The electrons with a U may settle in several states, and this is the lowest that a search found in this cell.", "The crystal comes out as a metal with its U, which suits insulators: a U favours moments, and an order of charges or orbitals that would open a gap can be missed."]}, "run_times": {"this_property": ["Our DFT code, r²SCAN+U single point with density of states (10 atoms, 8×8×8 k-mesh, 15×15×15 k-mesh for the density of states, spin-polarised): 2.0 min on 16 vCPUs (Intel Xeon)."]}}